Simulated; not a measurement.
{"formula": "Mg8In3Sn2", "space_group": "Cmmm", "property": "optical response and colour of a metal", "method": {"name": "r²SCAN", "program": "dft", "known_error": "In our tests on 21 metals, its reflectance near 633 nm missed the measured one by 4 percentage points in the median, but by 19 to 28 in copper, TiN and AuAl₂, and in an earlier test by 38 in VN."}, "notes": ["The spectrum is that of independent particles, without local fields or spin–orbit coupling. The free electrons' damping isn't calculated, but taken as 0.1 eV. The transitions between bands are smeared by 0.1 eV, and their lifetimes, which would smooth peaks and dips, are left out.", "A reflectance is a flat surface's at normal incidence, and the colour is that of its mirror reflection in daylight. They and ε are means over polarisations. The film is free-standing and has that mean ε, and the sunlight is AM1.5G. The sphere is far smaller than the wavelength, and a value for a range is a mean over photon energy.", "The lowest plasmon is taken as the first energy at which ε₁ rises through zero with an ε₂ under 2, or under 5 if that zero is sharp. The strongest peak of energy loss can lie far higher. Over 8 eV ε₁ often grazes zero, so the plasmon can be many eV wide, and another zero could have counted. Its energy hasn't been tested against measurement."], "values": {"unscreened_plasma_energy_of_free_electrons_eV": 2.87, "least_unscreened_plasma_energy_over_polarisations_eV": 1.84, "polarisation_of_plasmon_and_onset": "along c", "lowest_plasmon_eV": 11.63, "interband_onset_eV": null, "reflectance_percent": {"450 nm": 72, "550 nm": 65, "633 nm": 61, "650 nm": 60}, "permittivity_at_633_nm": {"ε1": 6.3, "ε2": 38}, "interband_ε2": {"0.5 eV": 41, "0.75 eV": 22, "1 eV": 31, "1.25 eV": 31, "1.5 eV": 33, "2 eV": 38, "3 eV": 17, "5 eV": 2.4}, "colour_CIELAB": {"L*": 85, "a*": -1, "b*": -5, "C*": 5}, "sunlight_absorbed_by_an_opaque_piece_percent": 38, "daylight_through_a_10_nm_film_percent": 10, "width_of_hyperbolic_range_eV": 0.16, "absorption_of_a_small_sphere_in_water_um2_per_um3": {"400 to 700 nm": 8.0, "700 to 1350 nm": 3.5}, "mean_interband_ε2_from_800_to_2500_nm": 30}, "structure": {"cell": {"a": 9.685, "b": 14.138, "c": 4.77}, "sites": [["Mg", "4i", 0, 0.1199, 0], ["Mg", "4i", 0, 0.3642, 0], ["Mg", "8q", 0.2459, 0.1289, 0.5], ["In", "2c", 0.5, 0, 0.5], ["In", "4g", 0.2511, 0, 0], ["Sn", "4j", 0, 0.2456, 0.5]], "relaxed_in": "r²SCAN", "starting_structure": "a calculated one from the Alexandria database"}, "ground_state": {"method": "r²SCAN", "program": "dft", "energy_above_hull_meV_per_atom": 64, "magnetic_order": "none"}, "notes_on_the_results": {"notes": ["The free electrons' plasma energy is 2.87 eV (2.9 along a, 1.8 along b and 3.6 along c). The plasmon is given for light polarised along c, where the crystal conducts best. That polarisation's ε₁ first rises through zero at 0.89 eV, but with an ε₂ of 23 that is too damped to count as a plasmon. The lowest zero that is sharp, or has little loss, is the plasmon at 11.63 eV.", "Up to 8 eV, the mean ε₂ of the transitions between bands has a local peak of 39 at 2.1 eV. For light polarised along c, the ε₂ of the transitions between bands is already over 1 at 0.3 eV, the lowest energy that is looked at, so no onset is given. A clear window, in which it stays under 1 just above the plasmon, is looked for only where the plasmon lies under 5 eV.", "At 633 nm, depending on the polarisation, it reflects 62% along a, 65% along b and 55% along c, a contrast of 10 points.", "The absorption of a small sphere of it in water has no strong, clear peak between 0.5 and 5 eV, but rises to 112 μm² per μm³ by 5 eV. The sphere's plasmon needs ε₁ near −3.5 and a small ε₂.", "From 0.53 eV to 0.69 eV the crystal is hyperbolic: ε₁ is negative for one polarisation and positive for another, and in both larger in size than ε₂. The loss matters least at 0.64 eV, where ε is −0.71 + 31i along a, 31 + 27i along b and −34 + 29i along c. Its lower end is set by the positive ε₁, and just beyond it ε is 30 + 30i along b. Its upper end is set by the negative ε₁, and just beyond it ε is −22 + 23i along c."]}, "run_times": {"this_property": ["r²SCAN single point with independent-particle optics (13 atoms, 180 k-points, 90-point k-mesh for the optics, 165 bands, k·p interpolation between the k-points): 2.2 min on 4 vCPUs (AMD EPYC)."]}}